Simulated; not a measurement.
{"formula": "K3CeTa2O9", "space_group": "P-3m1", "property": "relaxed structure and formation energy", "method": {"name": "r²SCAN", "program": "dft", "known_error": "On oxides and halides in our tests, it missed measured formation enthalpies by 0.07 eV per atom and volumes by 1% on average. Its competing phases and elements may have used any of our builds. Put on one zero, their energies agreed within 0.13 meV per atom in nine of ten, but about one magnetic run in fifty ended in another state."}, "notes": ["A learned potential took the relaxation's first steps, and DFT finished it. No distortion of lower symmetry was looked for, except any that an order of spins or orbitals brings, so the crystal may be unstable against one.", "The values with spin–orbit coupling rest on a further run, with no atom moved and the spins started along c. All the others leave it out.", "The hull is built from a list of measured and predicted phases of these elements, in the same method. Most of those were relaxed by a learned potential and then loosely by DFT, which in a few left the potential's cell as it was.", "In our tests the cohesive energies of 22 transition metals missed by 0.4 eV per atom on average, and a compound carries its elements' errors in proportion.", "The states at the Fermi level are averaged over about 0.1 eV.", "A label such as K1 counts that element's sites, in the structure's order.", "The formation energy is relative to bcc K, fcc Ce, bcc Ta and O₂ molecules.", "Our list of phases has no other structure of this formula, so none was compared.", "r²SCAN leaves the 4f electron of trivalent Ce at the Fermi level, which can make an insulator a metal. A partly filled 4f shell has several states in r²SCAN, and a calculation can end in one that is up to 0.1 eV per atom above the lowest.", "Without a U, r²SCAN can turn an insulating oxide or halide with moments into a metal.", "r²SCAN can give a metal moments that are too large, or that the real one lacks, and can choose the wrong order."], "caution": "Some of these results are doubtful; see the notes after them.", "structure": {"cell": {"a": 5.851, "c": 7.225}, "sites": [["K", "1a", 0, 0, 0], ["K", "2d", "1/3", "2/3", 0.3313], ["Ce", "1b", 0, 0, 0.5], ["Ta", "2d", "1/3", "2/3", 0.8414], ["O", "3e", 0.5, 0, 0], ["O", "6i", 0.1763, 0.8237, 0.6854]], "relaxed_in": "r²SCAN", "before_relaxation": {"source": "a calculated one from the Alexandria database", "space_group": "P-3m1", "cell": {"a": 5.905, "c": 7.286}, "sites": [["K", "1a", 0, 0, 0], ["K", "2d", "1/3", "2/3", 0.3312], ["Ce", "1b", 0, 0, 0.5], ["Ta", "2d", "1/3", "2/3", 0.8412], ["O", "3e", 0.5, 0, 0], ["O", "6i", 0.1762, 0.8238, 0.6847]]}}, "values": {"formation_energy_eV_per_atom": -2.791, "energy_above_hull_meV_per_atom": 79, "cohesive_energy_eV_per_atom": 5.99, "band_gap_eV": 0.0, "states_at_fermi_level_per_eV_per_atom": 0.35, "unenhanced_sommerfeld_coefficient_mJ_per_K2_per_mol_of_atoms": 0.82, "density_g_per_cm3": 5.92, "volume_Å3_per_atom": 14.28, "magnetic_order": "ferromagnetic", "kind_of_order_is_decided_in_this_method": false, "net_moment_μB_per_formula_unit": 1.0, "formation_energy_with_spin_orbit_eV_per_atom": -2.791, "band_gap_with_spin_orbit_eV": 0.0, "states_at_fermi_level_with_spin_orbit_per_eV_per_atom": 0.35, "dimensions_of_bonding": 3, "is_polar": false, "nearest_neighbours_Å": {"Ta–O": 1.95, "Ce–O": 2.23, "K–O": 2.89}, "neighbours": {"K1": "12 O (6 at 2.89 and 6 at 2.93 Å) [KO₁₂ cuboctahedron]", "K2": "12 O (9 at 2.93 and 3 at 3.01 Å) [KO₁₂ cuboctahedron]", "Ce": "6 O at 2.23 Å [CeO₆ octahedron]", "Ta": "6 O (3 at 1.95 and 3 at 2.04 Å) [TaO₆ octahedron]", "O1": "2 Ta at 2.04 Å (180° apart) and 4 K at 2.93 Å", "O2": "1 Ta at 1.95 Å, 1 Ce at 2.23 Å and 4 K (1 at 2.89, 2 at 2.93 and 1 at 3.01 Å)"}, "shortest_distances_of_other_pairs_Å": {"K–Ta": 3.54, "K–Ce": 3.59}, "lowest_mixture_of_other_formulas": [{"formula": "KTaO3", "space_group": "Pm-3m", "share_of_atoms": 0.556, "formation_energy_eV_per_atom": -2.928, "structure_is_from": "the Materials Project"}, {"formula": "CeO2", "space_group": "Fm-3m", "share_of_atoms": 0.2, "formation_energy_eV_per_atom": -3.718, "structure_is_from": "the Materials Project"}, {"formula": "K3TaO4", "space_group": "P-1", "share_of_atoms": 0.178, "formation_energy_eV_per_atom": -2.459, "structure_is_by_analogy": true}, {"formula": "KO2", "space_group": "P2_1/c", "share_of_atoms": 0.067, "formation_energy_eV_per_atom": -0.941, "structure_is_from": "the Materials Project"}], "energy_above_that_mixture_meV_per_atom": 79}, "notes_on_the_results": {"notes": ["Through its 6 O, Ce shares corners with 6 Ta. Through its 6 O, Ta shares corners with 3 Ce and 3 Ta (Ta–O–Ta 180°). That count leaves out K.", "The magnetic order is undecided, since a rougher run with opposed spins, which are slight within the atomic spheres, ended near or below parallel spins and wasn't followed up.", "Its Fermi level lies about 0.2 eV below a gap of about 2.0 eV, with 1 hole between them for every 15 atoms."]}, "run_times": {"relaxation_and_ground_state": ["The learned potential PET-MAD, first guess at the structure, which DFT may not use (15 atoms): 9 s on 4 vCPUs (AMD EPYC).", "r²SCAN single point, 5 runs (15 atoms): from 13 s (100 k-points, light settings) to 53 s (100 k-points, spin-polarised, light settings) on 4 vCPUs (Intel Xeon), summing to 2.6 min.", "r²SCAN single point, 6 runs: from 9 s (15 atoms, 525 k-points) to 64 s (30 atoms, 72 k-points, spin-polarised, light settings) on 16 vCPUs (Intel Xeon), summing to 2.6 min.", "r²SCAN relaxation, 2 runs (15 atoms): 10 s (240 k-points, 5 steps) and 16 s (243 k-points, spin-polarised, 6 steps) on 16 vCPUs (Intel Xeon).", "r²SCAN single point with band energies, 2 runs (15 atoms, 525 k-points, spin-polarised): 17 s (bands at 17 k-points) and 26 s (bands at 117 k-points) on 16 vCPUs (Intel Xeon).", "r²SCAN single point with density of states (15 atoms, 100 k-points, 800-point k-mesh for the density of states, spin-polarised): 16 s on 16 vCPUs (Intel Xeon).", "r²SCAN+SOC single point with density of states (15 atoms, 100 k-points, 800-point k-mesh for the density of states): 29 s on 16 vCPUs (Intel Xeon).", "Together these used 83 vCPU-minutes."]}}